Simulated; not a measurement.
{"formula": "NbOCl2", "space_group": "C2", "property": "one free layer's structure and bands, and the energy to peel it off the crystal", "method": {"name": "r²SCAN+rVV10, with HSE06 for the gap that is marked so", "program": "dft", "known_error": "In our tests its exfoliation energies lay within the wide scatter of measurements for three crystals and 35% under the one measurement for a fourth, the gaps of 11 monolayers were on average a fifth narrower than tunnelling spectra give on a substrate (which itself narrows them), and the ionisation energies of three dichalcogenides were within 0.15 eV of the usual values on a substrate, so that with the narrow gaps their affinities came out 0.4 to 0.6 eV too large, while wide-gap BN's ionisation energy was 1.5 eV too small. Those tests were all without HSE06."}, "notes": ["X lies along the layer's a, and Y along its b.", "Here k is in the reciprocal vectors of the layer's cell.", "The layer's values leave out spin–orbit coupling.", "The shortest contact between the crystal's layers is Cl–Cl.", "The layer was relaxed with about 14 Å of vacuum between its images, keeping its symmetry, and wasn't tested for distortions or unstable vibrations. Its cell is converged to about 0.3% by its stress, with any steps made between relaxations in fixed cells.", "The space group and the ground state are the bulk crystal's, as are the sizes of the errors in the later notes, though their warnings about the method hold for the layer too."], "caution": "Some of these results are doubtful; see the notes after them.", "values": {"exfoliation_energy_meV_per_Å2": 14.1, "exfoliation_energy_meV_per_atom": 46, "layer_band_gap_eV": 1.15, "layer_gap_is_direct": null, "layer_least_direct_gap_eV": 1.24, "layer_least_direct_gap_at": "Y", "layer_band_gap_hse06_eV": 1.9, "layer_ionisation_energy_eV": 6.3, "layer_electron_affinity_eV": 5.16, "layer_magnetic_order": "none", "layer_thickness_between_outermost_nuclei_Å": 3.9, "layer_strain_when_freed_percent": {"least": -0.2, "greatest": 0.0}, "layer_spacing_in_the_crystal_Å": 6.21, "shortest_contact_between_layers_Å": 3.5}, "structure": {"free_layer": {"layer_group_in_its_standard_setting": "pm2m", "cell": {"a": 3.873, "b": 6.681, "gamma": 90.0}, "columns": ["element", "x", "y", "height_Å"], "atoms": [["Nb", 0.0188, 0.219, 0.0], ["Nb", 0.0188, 0.781, 0.0], ["O", 0.4861, 0.2277, 0.0], ["O", 0.4861, 0.7723, 0.0], ["Cl", 0.9819, 0.0, -1.951], ["Cl", 0.9747, 0.5, -1.681], ["Cl", 0.9747, 0.5, 1.681], ["Cl", 0.9819, 0.0, 1.951]], "relaxed_in": "r²SCAN+rVV10"}, "bulk_crystal": {"cell": {"a": 12.893, "b": 3.873, "c": 6.698, "beta": 105.65}, "sites": [["Nb", "4c", 0.0003, 0, 0.2811], ["O", "4c", 0.0012, 0.4674, 0.2726], ["Cl", "4c", 0.1353, 0.9561, 0.0691], ["Cl", "4c", 0.1564, 0.9621, 0.5827]], "relaxed_in": "r²SCAN+rVV10", "starting_structure": "a calculated one from the Materials Project"}}, "ground_state": {"method": "r²SCAN+rVV10", "program": "dft", "energy_above_hull_meV_per_atom": 0, "magnetic_order": "none"}, "notes_on_the_results": {"notes": ["The layer's gap comes out indirect, with its valence top at a point near k = (0.5, 0.25) and its conduction bottom at Y, but by under 0.1 eV, too little for the method to settle.", "In HSE06, by the DFT code, at the same positions and without spin–orbit coupling, the layer's gap is 1.90 eV, direct or nearly so. The crystal's gap in HSE06 is 1.85 eV.", "The remaining notes are on the crystal's structure and ground state.", "At its size, the gap in r²SCAN+rVV10 is typically 20 to 40% too narrow, by our tests, and can be under half the real one."]}, "run_times": {"this_property": ["r²SCAN+rVV10 single point, 5 runs (8 atoms): from 8 s (24 k-points, cell with vacuum) to 20 s (120 k-points) on 4 vCPUs, summing to 70 s.", "r²SCAN+rVV10 relaxation in a fixed cell, 4 runs (8 atoms, 24 k-points, cell with vacuum): from 7 s to 10 s (both of those: 5 steps) on 16 vCPUs (Intel Xeon), summing to 33 s.", "r²SCAN+rVV10 single point with band energies, 2 runs (8 atoms, 24 k-points, cell with vacuum): 10 s (bands at 41 k-points) and 14 s (bands at 46 k-points) on 16 vCPUs (Intel Xeon).", "r²SCAN+rVV10 single point with band energies (8 atoms, 24 k-points, bands at 6 k-points, cell with vacuum): 14 s on 4 vCPUs (Intel Xeon).", "HSE06 single point with band energies (8 atoms, 30 k-points, bands at 3 k-points): 10 s on 32 vCPUs (AMD EPYC).", "HSE06 single point with band energies (8 atoms, 108 k-points, bands at 2 k-points): 26 s on 16 vCPUs (Intel Xeon).", "Together these used 33 vCPU-minutes."]}}